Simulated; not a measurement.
{"formula": "Sr6Al7O16F", "space_group": "I-42d", "property": "point defect", "of": {"defect": "Cl on O's site", "site": ["O", "16e", 0.0669, 0.1907, 0.3119]}, "method": {"name": "HSE06 supercell at one k-point, with the atoms held where r²SCAN left them after a search in PBEsol, and corrected for its size", "program": "VASP 6.6.1, with our DFT code for the band gap and the permittivities, and pydefect 0.10.1 for the correction"}, "notes": ["The remaining notes are on the crystal's structure and ground state.", "The gap in r²SCAN is typically 20 to 30% too narrow, by our tests."], "caution": "Some of these results are doubtful; see the notes after them.", "values": {"host_band_gap_eV": 5.26, "stable_charges": [1, 0, -1], "transition_levels": [{"charges": "+1/0", "above_valence_band_eV": 4.06, "below_conduction_band_eV": 1.2}, {"charges": "0/-1", "above_valence_band_eV": 4.12, "below_conduction_band_eV": 1.15}]}, "structure": {"cell": {"a": 12.376, "c": 12.187}, "sites": [["Sr", "8c", 0, 0, 0.2993], ["Sr", "8d", 0.1057, 0.25, 0.125], ["Sr", "8d", 0.6403, 0.25, 0.125], ["Al", "4a", 0, 0, 0], ["Al", "8d", 0.3731, 0.25, 0.125], ["Al", "16e", 0.0163, 0.7301, 0.392], ["O", "16e", 0.0378, 0.2021, 0.7262], ["O", "16e", 0.048, 0.6021, 0.3373], ["O", "16e", 0.0669, 0.1907, 0.3119], ["O", "16e", 0.1474, 0.7153, 0.8309], ["F", "4b", 0, 0, 0.5]], "relaxed_in": "r²SCAN", "starting_structure": "a guess, made by putting other elements into another crystal's structure, and relaxing or resizing it with learned potentials"}, "ground_state": {"method": "r²SCAN", "program": "our DFT code", "energy_above_hull_meV_per_atom": 1, "magnetic_order": "none"}, "notes_on_the_results": {"notes": ["Charges from +1 to −1 were calculated, in a supercell of 60 atoms whose images lie 10.7 Å apart. There, at one mean-value k-point, away from Γ, VASP relaxed twelve defect structures with PBEsol, and then, with r²SCAN, the best at each charge that the defect held. A relaxation stops, often at its first step in the second functional, once it is predicted to gain under 4 meV more in the first or 8 meV in the second, and that gain is counted. One that runs out of steps may have up to 50 meV left. The size correction (after Kumagai and Oba) uses a static permittivity of 9.0 to 9.4 by axis. Of three sites it is on the one that is lowest at a charge of +1, by 0.78 and 0.87 eV in PBEsol. Its other charges were started only there, and on another site its levels may differ. Of the four sites that O has, only three were calculated.", "VASP then ran HSE06 on three of the defect's structures and on the perfect cell, with the atoms held. Those are the states that were stable in r²SCAN or might become so, and the hybrid hasn't tested any other charge. The valence-band top is the perfect cell's highest level, moved by r²SCAN's step from its k-point to the true top, and the gap of 5.3 eV is HSE06's by our DFT code.", "As the Fermi level rises through the gap, the defect's charge goes from +1 to 0, then −1. (+1/0) lies 4.06 eV above the valence-band top and 1.20 eV below the conduction-band bottom. (0/−1) lies 4.12 eV above the valence-band top and 1.15 eV below the conduction-band bottom.", "Counting from the valence-band top, the study from r²SCAN's energies, in the same gap, has (+1/0) at 3.90 eV; (0/−1) at 4.17 eV.", "At a charge of +1, it has 1 Al at 2.18 Å and 3 Sr at 2.79 to 2.90 Å, where O had 1 Al at 1.72 Å and 3 Sr at 2.44 to 2.51 Å, and lies 0.4 Å off the site, and one Sr atom has moved 0.7 Å away from the defect's site. At a charge of 0, with one unpaired electron and 36% of the atoms' spin on one Al, it has 3 Sr at 2.83 to 3.37 Å, 3 O at 3.25 to 3.43 Å and 1 Al at 3.30 Å, where O had 1 Al at 1.72 Å, 3 Sr at 2.44 to 2.51 Å and 2 O at 2.94 Å (of which 1 Sr is now 5.49 Å away), and lies 2.9 Å off the site. At a charge of −1, it has 2 Sr at 2.84 to 2.90 Å and 4 O at 3.34 to 3.45 Å, where O had 1 Al at 1.72 Å, 3 Sr at 2.44 to 2.51 Å and 1 O at 2.93 Å (of which 2 Sr are now 3.70 to 5.67 Å away and 1 Al is now 3.55 Å away), and lies 3.3 Å off the site.", "At a charge of −1 the extra electrons spread widely from each of the search's usual starting structures that settled in PBEsol, whose conduction band lies too low. So three distorted starting structures were relaxed again at a k-point where that band lies 0.64 eV higher. The lowest structure that kept those electrons localised was relaxed in r²SCAN at the usual k-point, and kept them there too.", "At a charge of 0 and −1 it has moved so far that it is really an interstitial beside a vacancy. Only the nearest neighbours are listed, so longer bonds may be left out.", "The charge 0 is stable by only 0.03 eV, which is within this method's error, so it may not be stable at all. HSE06 often makes so wide a gap too narrow, by a few tenths of an eV or, in the widest, by over 2 eV, so levels may lie further from one edge or both than is given, and one just inside the true gap may be missed."], "on_the_method": {"known_error": "Twenty donors' levels were 0.13 eV from measured ones on average, but the eight deeper than 0.1 eV were 0.3 off and the worst 1.2."}}, "run_times": {"this_property": ["Our DFT code, r²SCAN single point (60 atoms, 16 k-points): 46 s on 4 vCPUs (Intel Xeon).", "Our DFT code, HSE06 single point (60 atoms, 2×2×2 k-mesh): 3.4 min on 32 vCPUs (Intel Xeon).", "Our DFT code, r²SCAN single point with band energies (60 atoms, 3×3×3 k-mesh, bands at 4 k-points): 20 s on 16 vCPUs (Intel Xeon).", "Our DFT code, r²SCAN DFPT Γ-point phonons, permittivity and Born charges with their ground state (60 atoms, 16 k-points, further k-points of its own for the field's response): 4.0 min on 16 vCPUs (Intel Xeon).", "pydefect, finite-size charge corrections, 14 runs: 2 to 4 s each on 4 vCPUs, summing to 38 s.", "Its runs, timed or not, include those on the perfect crystal, and the semilocal search for the defect's structures."]}}